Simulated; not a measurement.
{"formula": "HfNbO4", "space_group": "I4_1md", "property": "lattice thermal conductivity", "of": {"temperature_K": 600}, "method": {"name": "the phonons' Boltzmann equation with three-phonon, four-phonon and isotope scattering but none by spins, and wave-like tunnelling between branches, on forces from r²SCAN", "program": "The DFT code, phono3py 4.13 and FourPhonon 1.3, with our own scripts for the force constants", "known_error": "Our test against measurement left out runs that failed such a check."}, "notes": ["The crystal is taken as perfectly ordered, and any mixing of its elements on one kind of site, as in a solid solution, would usually lower the conductivity, and greatly if their masses differ widely.", "An element's sites are numbered in the order in which the structure lists them.", "Wavevectors q are in the reciprocal axes of the conventional cell.", "The values leave out spin–orbit coupling.", "The remaining notes are on the crystal's structure and ground state.", "r²SCAN can choose the wrong magnetic order, or give one to a crystal that really has none."], "caution": "Some of these results are doubtful; see the notes after them.", "structure": {"cell": {"a": 6.786, "c": 6.414}, "sites": [["Hf", "4a", 0, 0, 0], ["Nb", "4a", 0, 0, 0.5034], ["O", "8b", 0, 0.2944, 0.4991], ["O", "8b", 0, 0.3047, 0.0039]], "relaxed_in": "r²SCAN", "starting_structure": "a calculated one from the Alexandria database"}, "values": {"conductivity_W_per_m_K": null}, "ground_state": {"method": "r²SCAN", "program": "dft", "energy_above_hull_meV_per_atom": 87, "magnetic_order": "antiferromagnetic"}, "notes_on_the_results": {"notes": ["The conductivity isn't settled, since the fitted force constants miss the cubic forces by 25.2%, where the limit is 25%. That is a failure of the fit, which in a magnet or a metal can come of the electrons changing their state as the atoms move.", "The solution itself came to 3.11 W/(m K), as a mean over directions. That and the figures below may be far off, and count as no values. The force constants were fitted to the forces in 54 randomly displaced supercells, without the long-range forces of Born charges, for which the crystal's gap in r²SCAN is too narrow.", "By direction, the solution came to 2.94 W/(m K) in the plane of a and b, and 3.44 along c.", "The forces are those of the antiferromagnetic state that was calculated, at 0 K. Its spins then have less symmetry than the crystal, so the fit averages the force constants over their domains, and misses the harmonic forces by 5.8%. Heat that the spins carry is left out, and so is their scattering of phonons. That scattering would lower the lattice's part, above all where the spins are disordered. In our test at 300 K, MnF₂, MnO and MnTe, and NiO and Fe₂O₃ with a U, came out at 0.7 to 1.4 times their measured conductivities, but Cr₂O₃ at 3.4 times.", "The heat capacity is 3.15 MJ/(m³ K). In displacements as large as classical thermal motion's, the cubic forces are 25% of the harmonic ones. The strongest bonds set that figure, which says little of a loosely held atom. Over all the modes, most of which carry little heat, the phonons' widths are on average 6.9% of their frequencies. Four-phonon collisions make 16% of the scattering of those that carry the heat.", "Half of the heat is carried by phonons below 72 cm⁻¹, and nine tenths below 245, in a spectrum that reaches 771. Half is carried by free paths of over 5.1 nm, in modes that hold 1.6% of the heat capacity. Half is carried by phonons that are faster than 2.7 km/s, and half by those that live longer than 2.0 ps. These medians follow whichever modes still carry the heat, so more scattering can raise them.", "By frequency, in steps of 50 cm⁻¹ from zero, the shares of the heat are 24, 35, 19, 7, 5, 3 and 2%, with 4% above 350. By branch, counted from the lowest at each wavevector, the first 6 carry 21, 21, 15, 4, 9 and 8%, and the other 30 together 22%.", "These are the 8 modes with the largest shares of the heat on this mesh of 686 wavevectors, each with its number of equivalent wavevectors, its frequency, speed and lifetime, and their joint share: branch 3 at q = (1/7, 0, 0), ×4, 54 cm⁻¹, 7.2 km/s, 5.8 ps, 3.8%; branch 1 at q = (1/7, 0, 1/7), ×8, 29 cm⁻¹, 2.9 km/s, 18 ps, 3.3%; branch 1 at q = (1/7, 0, 0), ×4, 15 cm⁻¹, 2.0 km/s, 65 ps, 3.3%; branch 3 at q = (0, 0, 1/7), ×2, 49 cm⁻¹, 6.5 km/s, 9.8 ps, 2.8%; branch 2 at q = (1/7, 0, 1/7), ×8, 37 cm⁻¹, 3.5 km/s, 9.4 ps, 2.6%; branch 3 at q = (1/7, 1/7, 0), ×4, 59 cm⁻¹, 5.5 km/s, 7.4 ps, 2.4%; branch 2 at q = (2/7, 1/7, 0), ×8, 59 cm⁻¹, 6.1 km/s, 3.6 ps, 2.4%; branch 3 at q = (1/7, 0, 1/7), ×8, 67 cm⁻¹, 5.1 km/s, 3.4 ps, 2.0%. The modes nearest Γ also stand for the longer waves that the mesh misses, so their shares, and those of the lowest frequencies, depend on the mesh. The four-phonon rates are sampled at random, so the lifetime and share of a mode that is scattered mostly that way can be far off.", "It would be 15% higher without four-phonon scattering, the same with one isotope of each element, and the same by relaxation times. Tunnelling between modes gives 26% of it, or 0.81 W/(m K), which is left out of the shares of the heat above. Our own correction for the longest sound waves, which phono3py's mesh samples poorly, gives 9% of the conductivity. In grains of 100 nm, whose walls scatter every phonon, it is 2.75 W/(m K), or 88% as much. Of the heat in those grains, tunnelling aside, half is carried below 91 cm⁻¹ and nine tenths below 264, and the lowest three branches carry 50%. With the bulk crystal's tunnelling, the conductivity within such a grain is 2.64 W/(m K) along a, 2.64 along b and 2.99 along c. Tunnelling isn't calculated again for the mean values without four-phonon scattering, with one isotope of each element and in grains, but is held at 0.81 W/(m K).", "By the fitted force constants, the lowest optical mode at Γ is 84 cm⁻¹, moving the atoms mostly perpendicular to c, with 42% of its kinetic energy on Hf, 30% on Nb and 28% on O (19% on O1); and the lowest mode of the waves that double the cell, at the zone-boundary point q = (0, 0, 1), is 50 cm⁻¹, moving the atoms mostly perpendicular to c, with 68% of its kinetic energy on Hf and 25% on Nb.", "At 600 K its phonons are strongly damped. Heat then also shifts their frequencies, which is left out, and can change the value by a third or more.", "A separate calculation of its harmonic spectrum, by frozen waves, found no imaginary mode at its own wavevectors.", "The remaining notes are on the crystal's structure and ground state.", "Against the structure on which the magnetic orders were first compared, the lowest one's relaxation strains the crystal by up to 1.0% and shifts atoms by up to 0.07 Å.", "Without a U, the gap in r²SCAN of a compound with moments on an open d shell can be several times too narrow."]}, "run_times": {"this_property": ["Drawing of randomly displaced supercells: 2 s on 4 vCPUs (AMD EPYC).", "r²SCAN single point, 60 runs (spin-polarised): from 2.3 min (72 atoms, 24 k-points) to 9.2 min (96 atoms, 30 k-points) on 16 vCPUs (AMD EPYC), summing to 4.9 h.", "r²SCAN single point, 2 runs (120 atoms, 48 k-points, spin-polarised): 10 min each on 32 vCPUs (AMD EPYC).", "phono3py and FourPhonon, phonon Boltzmann transport with three-phonon scattering and randomly sampled four-phonon processes, after a fit of force constants to given forces (12 atoms, 686 three-phonon q-points): 2.8 min on 16 vCPUs (AMD EPYC).", "Together these used 89 vCPU-hours."]}}